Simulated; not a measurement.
{"formula": "Pb5SnCl12", "space_group": "C2/m", "property": "electric field gradients and quadrupole couplings", "method": {"name": "r²SCAN+rVV10", "program": "dft", "known_error": "In our tests on 74 crystals, 83 quadrupole couplings of various elements lay typically 10% from the measured ones, and within 25% four times in five, though small ones can be far off."}, "notes": ["The gradients are for atoms at rest. Vzz is the tensor's principal value of largest size. A coupling is the size of eQVzz/h, for the isotope's tabulated quadrupole moment Q (Stone, IAEA, INDC(NDS)-0833, 2021). A site's number counts its element's sites in the structure's order.", "Spin–orbit coupling is left out, which can move the gradients at and beside Pb and Sn. In our tests it moved some heavy elements' by next to nothing, and Bi's in Bi₂Se₃ by over half.", "We haven't compared a gradient at Pb1, Pb2 and Pb3 with measurement, so the known error doesn't cover it.", "The remaining notes are on the crystal's structure and ground state.", "Without spin–orbit coupling, the gap in r²SCAN+rVV10 of a halide of Tl or Pb is typically about 10% too narrow.", "With spin–orbit coupling a gap in r²SCAN+rVV10 is usually too narrow, so it needn't be nearer the real one than the gap without."], "structure": {"cell": {"a": 7.611, "b": 13.183, "c": 11.019, "beta": 103.31}, "sites": [["Pb", "2a", 0, 0, 0], ["Pb", "4g", 0, 0.3333, 0], ["Pb", "4h", 0, 0.1667, 0.5], ["Sn", "2d", 0, 0.5, 0.5], ["Cl", "4i", 0.2147, 0, 0.6306], ["Cl", "4i", 0.3777, 0, 0.1322], ["Cl", "8j", 0.208, 0.3356, 0.6307], ["Cl", "8j", 0.1221, 0.1665, 0.8658]], "relaxed_in": "r²SCAN+rVV10", "starting_structure": "a calculated one from the Alexandria database"}, "values": {"sites": {"Pb1": {"Vzz_1e21_V_per_m2": 12.4, "asymmetry": 0.08}, "Pb2": {"Vzz_1e21_V_per_m2": 12.4, "asymmetry": 0.04}, "Pb3": {"Vzz_1e21_V_per_m2": 13.8, "asymmetry": 0.0}, "Sn": {"Vzz_1e21_V_per_m2": 5.3, "asymmetry": 0.01}, "Cl1": {"Vzz_1e21_V_per_m2": -3.11, "asymmetry": 0.27, "Vzz_axis": "at 64° to its shortest bond (to Sn)", "isotope": "35Cl", "quadrupole_coupling_size_MHz": 6.15, "highest_NQR_line_MHz": 3.11}, "Cl2": {"Vzz_1e21_V_per_m2": -2.57, "asymmetry": 0.05, "Vzz_axis": "at 61° to its shortest bond (to Pb)", "isotope": "35Cl", "quadrupole_coupling_size_MHz": 5.08, "highest_NQR_line_MHz": 2.54}, "Cl3": {"Vzz_1e21_V_per_m2": -3.09, "asymmetry": 0.27, "Vzz_axis": "at 64° to its shortest bond (to Sn)", "isotope": "35Cl", "quadrupole_coupling_size_MHz": 6.11, "highest_NQR_line_MHz": 3.09}, "Cl4": {"Vzz_1e21_V_per_m2": -2.18, "asymmetry": 0.06, "Vzz_axis": "at 60° to its shortest bond (to Pb)", "isotope": "35Cl", "quadrupole_coupling_size_MHz": 4.31, "highest_NQR_line_MHz": 2.16}}}, "ground_state": {"method": "r²SCAN+rVV10", "program": "dft", "energy_above_hull_meV_per_atom": 91, "magnetic_order": "none"}, "notes_on_the_results": {"notes": ["By Löwdin's projections, Cl1's p orbital along the axis of Vzz holds 1.87 electrons, and the two across it 1.80 each on average; Cl2's p orbital along the axis of Vzz holds 1.86 electrons, and the two across it 1.80 each on average; Cl3's p orbital along the axis of Vzz holds 1.87 electrons, and the two across it 1.80 each on average. These counts move charge from anions to cations, so they compare only between sites with like neighbours, and to about 0.03 electron. In our tests an imbalance of under 0.2 electron followed the gradient poorly."]}, "run_times": {"this_property": ["r²SCAN+rVV10 single point with electric field gradients (18 atoms, 81 k-points): 15 s on 16 vCPUs (Intel Xeon).", "r²SCAN+rVV10 single point (18 atoms, 81 k-points): 20 s on 16 vCPUs (Intel Xeon).", "Together these used 9.3 vCPU-minutes."]}}